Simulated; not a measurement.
{"formula": "Mg5Ag4In", "space_group": "P4/mmm", "property": "Bader charges", "method": {"name": "r²SCAN, with Bader's analysis of the density", "program": "our DFT code", "known_error": "In our tests on over 100 crystals, our DFT code's and VASP's mean charges of an element differed by 0.01 e in the median, and by about 0.3 e at most, in perchlorates, where our DFT code's match a calculation with all the electrons."}, "notes": ["Sites are numbered by element in the order of the structure's list, and are given only where an element's atoms differ by 0.05 e or more.", "A Bader charge is not an oxidation state: in a salt it's usually smaller, and in an alloy it also counts how the atoms share the space.", "Our own script averages the atoms' charges, and gives any maximum of the density on a bond between two like atoms of a non-metal or metalloid to those atoms.", "Electrons between the atoms, as in an electride, count as an atom's unless the density has a maximum there."], "structure": {"cell": {"a": 3.323, "c": 17.154}, "sites": [["Mg", "1a", 0, 0, 0], ["Mg", "2g", 0, 0, 0.1902], ["Mg", "2g", 0, 0, 0.3802], ["Ag", "2h", 0.5, 0.5, 0.095], ["Ag", "2h", 0.5, 0.5, 0.2851], ["In", "1d", 0.5, 0.5, 0.5]], "relaxed_in": "r²SCAN", "starting_structure": "a calculated one from the Alexandria database"}, "values": {"mean_charges_e": {"Mg": 1.54, "Ag": -1.61, "In": -1.26}, "charges_of_unlike_sites_e": {"Ag1": -1.56, "Ag2": -1.66}, "mean_basin_volumes_Å3": {"Mg": 6.5, "Ag": 30.4, "In": 35.4}}, "ground_state": {"method": "r²SCAN", "program": "our DFT code", "energy_above_hull_meV_per_atom": 3, "magnetic_order": "none"}, "run_times": {"this_property": ["Our DFT code, r²SCAN single point with Bader charges (10 atoms, 484 k-points): 21 s on 4 vCPUs (AMD EPYC)."]}}